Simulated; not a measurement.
{"formula": "K3RuO4F", "space_group": "I4/mcm", "property": "Bader charges", "method": {"name": "r²SCAN, with Bader's analysis of the density", "program": "our DFT code", "known_error": "In our tests on over 100 crystals, our DFT code's and VASP's mean charges of an element differed by 0.01 e in the median, and by about 0.3 e at most, in perchlorates, where our DFT code's match a calculation with all the electrons."}, "notes": ["A Bader charge is not an oxidation state: in a salt it's usually smaller, and in an alloy it also counts how the atoms share the space.", "Our own script averages the atoms' charges, and gives any maximum of the density on a bond between two like atoms of a non-metal or metalloid to those atoms.", "The remaining notes are on the crystal's structure and ground state.", "r²SCAN can choose the wrong magnetic order, or give one to a crystal that really has none."], "caution": "The crystal's structure or ground state is in some doubt; see the notes after the results.", "values": {"mean_charges_e": {"K": 0.87, "Ru": 2.04, "O": -0.95, "F": -0.88}, "mean_basin_volumes_Å3": {"K": 19.1, "Ru": 12.5, "O": 17.2, "F": 18.0}}, "structure": {"cell": {"a": 7.222, "c": 11.99}, "sites": [["K", "4a", 0, 0, 0.25], ["K", "8h", 0.1827, 0.6827, 0], ["Ru", "4b", 0, 0.5, 0.25], ["O", "16l", 0.1379, 0.6379, 0.3394], ["F", "4c", 0, 0, 0]], "relaxed_in": "r²SCAN", "starting_structure": "a calculated one from the Open Quantum Materials Database"}, "ground_state": {"method": "r²SCAN", "program": "our DFT code", "energy_above_hull_meV_per_atom": 29, "magnetic_order": "antiferromagnetic"}, "notes_on_the_results": {"notes": ["The remaining notes are on the crystal's structure and ground state.", "Without a U, the gap in r²SCAN of a compound with moments on an open d shell can be several times too narrow.", "The ground state leaves out spin–orbit coupling, which is strong on Ru, and can change or remove the moments, and with them the order and any gap."]}, "run_times": {"this_property": ["Our DFT code, r²SCAN single point with Bader charges (18 atoms, 5×5×5 k-mesh, spin-polarised): 2.0 min on 4 vCPUs (Intel Xeon)."]}}